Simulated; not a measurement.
{"formula": "Bi2CuSbS5", "space_group": "Cmc2_1", "property": "Mössbauer parameters", "of": {"nucleus": "121Sb"}, "method": {"name": "r²SCAN", "program": "dft", "known_error": "In our tests its isomer shifts missed 16 measured ones by 0.5 mm/s on average, and its quadrupole couplings missed 83 measured ones of various elements, three of them Sb's, by 10% in the median."}, "notes": ["The parameters are for atoms at rest. Velocities are for the γ ray of 37.13 keV. The coupling is eQVzz, for the ground level's tabulated quadrupole moment Q of −543 mb (Stone, IAEA, INDC(NDS)-0833, 2021).", "The isomer shift is against InSb, from the density at the nucleus by a straight line that is fitted to the measured shifts of 16 sites. In our tests that line put InSb itself at +0.47 mm/s, and not at zero. How well it ranks similar crystals hasn't been tested.", "Spin–orbit coupling is left out, which can move the gradients at and beside Bi and Sb. In our tests it moved some heavy elements' by next to nothing, and Bi's in Bi₂Se₃ by over half.", "The remaining notes are on the crystal's structure and ground state.", "The ground state's two gaps alone don't show whether spin–orbit coupling has inverted the bands.", "r²SCAN puts Cu's and Ag's filled d levels too high, so such a compound's gap is typically 0.6 to 1.1 eV too narrow, and can close.", "With spin–orbit coupling a gap in r²SCAN is usually too narrow, unless the bands are inverted, so it needn't be nearer the real one than the gap without."], "structure": {"cell": {"a": 3.904, "b": 17.755, "c": 12.23}, "sites": [["Bi", "4a", 0, 0.084, 0], ["Bi", "4a", 0, 0.112, 0.3926], ["Cu", "4a", 0, 0.4278, 0.1997], ["Sb", "4a", 0, 0.229, 0.6421], ["S", "4a", 0, 0.0474, 0.5988], ["S", "4a", 0, 0.2962, 0.9566], ["S", "4a", 0, 0.3029, 0.2682], ["S", "4a", 0, 0.3702, 0.6598], ["S", "4a", 0, 0.4844, 0.3692]], "relaxed_in": "r²SCAN", "starting_structure": "a calculated one from the Alexandria database"}, "values": {"sites": {"Sb": {"isomer_shift_mm_per_s": -6.49, "quadrupole_coupling_mm_per_s": 4.95, "Vzz_1e21_V_per_m2": -11.3, "asymmetry": 0.05, "Vzz_axis": "at 53° to its shortest bond (to S)"}}}, "ground_state": {"method": "r²SCAN", "program": "dft", "energy_above_hull_meV_per_atom": 64, "magnetic_order": "none"}, "notes_on_the_results": {"notes": ["By Löwdin's projections, Sb's valence shell holds 1.88 s and 2.39 p electrons, of which the p orbital along the axis of Vzz holds 0.87 electrons, and the two across it 0.76 each on average. These counts move charge from anions to cations, so they compare only between sites with like neighbours, and to about 0.03 electron. In our tests an imbalance of under 0.2 electron followed the gradient poorly. In a few test crystals an s electron was worth about −19 mm/s of shift, and a p electron +1."]}, "run_times": {"this_property": ["r²SCAN single point with electric field gradients (18 atoms, 120 k-points): 44 s on 4 vCPUs (AMD EPYC).", "r²SCAN single point (18 atoms, 120 k-points): 62 s on 4 vCPUs (AMD EPYC).", "Together these used 7.1 vCPU-minutes."]}}